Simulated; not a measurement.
{"formula": "TiTaMo", "space_group": "P3m1", "property": "plasma frequency and Fermi velocity", "method": {"name": "r²SCAN", "program": "The DFT code and BoltzTraP2 26.3.1", "known_error": "In our tests on 28 metals, its plasma frequencies missed the measured ones by 13% in the median and were mostly too high, most of all in the magnets Fe and FeSn, at 1.7 and 2.6 times the measured."}, "notes": ["BoltzTraP2 interpolated the bands from 449 irreducible k-points. The sums over the Fermi surface are at 300 K, without spin–orbit coupling. The plasma frequency is Drude's, unscreened. All electrons are taken to have one mean free path λ, which isn't calculated. Correlations that make electrons heavier are left out."], "caution": "The crystal's structure or ground state is in some doubt; see the notes after the results.", "values": {"plasma_frequency_eV": 4.8, "rms_fermi_velocity_1e5_m_per_s": 3.77, "resistivity_times_mean_free_path_1e-16_ohm_m2": 8.91, "lowest_plasma_frequency_eV": 4.26, "highest_plasma_frequency_eV": 5.74, "resistivity_times_mean_free_path_along_best_axis_1e-16_ohm_m2": 6.36, "resistivity_times_mean_free_path_along_worst_axis_1e-16_ohm_m2": 11.1}, "structure": {"cell": {"a": 4.498, "c": 2.862}, "sites": [["Ti", "1a", 0, 0, 0], ["Ta", "1b", "1/3", "2/3", 0.4142], ["Mo", "1c", "2/3", "1/3", 0.701]], "relaxed_in": "r²SCAN", "starting_structure": "a calculated one from the Alexandria database"}, "ground_state": {"method": "r²SCAN", "program": "dft", "energy_above_hull_meV_per_atom": 40, "magnetic_order": "none"}, "notes_on_the_results": {"notes": ["The plasma frequency is 4.26 eV in the ab plane and 5.74 along c, with a root mean square of 4.80. On their own k-mesh, these sums have 1.04 states per eV and atom at the Fermi level.", "The resistivity times λ is 11.1 × 10⁻¹⁶ Ω m² in the ab plane and 6.36 along c, with a harmonic mean of 8.91.", "The remaining notes are on the crystal's structure and ground state.", "Another structure of this formula, one from OQMD in space group C2/m, lies 34 meV per atom below the crystal."]}, "run_times": {"this_property": ["r²SCAN single point with band energies, 3 runs (3 atoms, 1,050 k-points): from 14 s (bands at 186 k-points) to 18 s (bands at 320 k-points) on 4 vCPUs (Intel Xeon), summing to 48 s.", "BoltzTraP2, band interpolation and Boltzmann transport, 2 runs (3 atoms, 3 bands): 6 s (186 irreducible k-points) and 7 s (449 irreducible k-points) on 4 vCPUs (Intel Xeon).", "Together these used 4.1 vCPU-minutes."]}}